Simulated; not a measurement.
{"formula": "BaV2O6·H2O", "space_group": "P2_12_12_1", "property": "the elastic constants, and the bulk, shear and Young's moduli", "method": {"name": "small strains, starting from the crystal as relaxed in PBE+U (U = 2.4 eV on V)", "program": "our DFT code", "run_in": "PBE+U", "as_run": ["Our DFT code strained the relaxed crystal, in PBE+U."], "by_quantity": ["bulk modulus: PBE+U, Hill's mean"], "in_general": "The cell is strained slightly along each independent direction, its atoms are relaxed, and the elastic constants are read from the stresses, in the ground state's own method and magnetic order. The moduli are Hill's means for a dense polycrystal at 0 K. They say how a perfect crystal gives at first, and nothing of when it yields or breaks. Our DFT code, VASP or ABINIT gives the forces and stresses, and our own scripts fit the constants to them. Outside our DFT code they also relax the atoms, and they correct VASP's stress for its cutoff."}, "notes": ["Our DFT code strained the relaxed crystal, in PBE+U."], "structure": {"cell": {"a": 7.456, "b": 9.089, "c": 10.301}, "sites": [["Ba", "4a", 0.2206, 0.1164, 0.4715], ["V", "4a", 0.0211, 0.778, 0.676], ["V", "4a", 0.2017, 0.5058, 0.484], ["O", "4a", -0.002, 0.2426, 0.6663], ["O", "4a", 0.0531, 0.606, 0.5901], ["O", "4a", 0.0707, 0.3909, 0.3986], ["O", "4a", 0.0908, 0.8737, 0.3425], ["O", "4a", 0.1559, 0.5996, 0.0636], ["O", "4a", 0.184, 0.3663, 0.8796], ["O", "4a", 0.1934, 0.8895, 0.6576], ["H", "4a", 0.0237, 0.8832, 0.2603], ["H", "4a", 0.1512, 0.778, 0.3395]], "relaxed_in": "PBE+U (U = 2.4 eV on V)", "starting_structure": "one from the Crystallography Open Database (Avtamonova et al., Izvestiya Akademii Nauk SSSR, Neorganicheskie Materialy, 1988), to which we added H by geometry"}, "values": {"bulk_modulus_in_GPa": 22, "shear_modulus_in_GPa": 14, "Young's_modulus_in_GPa": 35}, "notes_on_the_results": {"notes": ["Elastic constants in GPa (atoms relaxed under strains of about 1%, x along a and y in the plane of a and b): C₁₁ = 51.4, C₁₂ = 18.7, C₁₃ = 13.1, C₂₂ = 61.1, C₂₃ = 11.0, C₃₃ = 21.6, C₄₄ = 10.1, C₅₅ = 14.6, C₆₆ = 22.3.", "A polycrystal, by Hill's mean: bulk modulus 21.7 GPa, shear modulus 14.4 GPa, Young's modulus 35.3 GPa, Poisson's ratio 0.23."]}, "run_times": {"this_calculation": ["Our DFT code, PBE+U relaxation in a fixed cell for the elastic constants, 7 runs (48 atoms, 36 k-points): from 41 s (4 steps) to 1.9 min (7 steps) on 16 vCPUs (AMD EPYC), summing to 9.2 min."]}}